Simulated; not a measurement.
{"series": "on bare W(110): MH₄ dissociates at its bond to H", "what_changes": "the central atom M", "about": "These values are gathered from the members' own records, and the series may have further members that aren't given here. A pair of members is compared in the methods that have both. The methods disagree on it if two put it in opposite orders, each by more than any stated margin, and it's otherwise too close to tell if one is within that margin. Signs are counted likewise. A percentage is null where the mean size is within the margin. Agreement between methods doesn't show that they're right.", "quantities": [{"quantity": "the largest rise on the whole way from the reactants to the products, any desorption included, in eV", "methods_and_checks": ["Plane-wave PAW DFT on slabs in the DFT code, with no zero-point terms. A learned potential proposed the structures, r²SCAN+rVV10 converged them, and any other method is a single point on those. This sort of step missed our check against measurements. Against 10 barriers from the gas to the dissociation of H₂, CH₄ and NH₃ on elemental metals, derived from experiments, r²SCAN+rVV10 was off by 0.34 eV on average (55% of their mean size), and too low in 9. Of 24 differences over 0.3 eV between those cases, r²SCAN+rVV10 had the right sign in 24, and was off by 0.26 eV (35%) on average. Most of the references are for a rigid face, where ours relaxes. That of H₂ on Ru is on the way in from the gas, where ours is a later saddle. No precursor was checked. RPBE has no dispersion term, so can put a state that dispersion binds, as it does a large adsorbed molecule, far too high. The methods' agreement is therefore also counted without it."], "members": [{"member": "Ge", "note": "No saddle was found. Its own record lists a doubt.", "r²SCAN+rVV10": 0.0}, {"member": "Si", "r²SCAN+rVV10": 0.02, "rev-vdW-DF2": 0.02, "RPBE": 0.03}]}]}